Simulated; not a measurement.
{"formula": "PtS", "space_group": "P4_2/m", "property": "point defect", "of": {"defect": "S vacancy"}, "method": {"name": "r²SCAN supercell at one k-point, searched from several starting structures in PBEsol, corrected for its size, and set against HSE06's band edges", "program": "VASP 6.6.1, with our DFT code for the band edges and the permittivity, and pydefect 0.10.1 for the correction", "known_error": "Seven anion vacancies' levels were 0.6 eV from measured ones on average; formation energies were 0.5 eV off for Schottky and Frenkel pairs, nearly all in halides, and a like calculation of neutral oxygen vacancies was 0.8 eV off."}, "notes": ["The remaining notes are on the crystal's structure and ground state.", "A real form can lie above another if it is made at high pressure or temperature. DFT can also misrank two forms, as r²SCAN puts rutile above anatase, and hcp Co above bcc."], "caution": "Some of these results are doubtful; see the notes after them.", "structure": {"cell": {"a": 6.45, "c": 6.616}, "sites": [["Pt", "2c", 0, 0.5, 0], ["Pt", "2e", 0, 0, 0.25], ["Pt", "4j", 0.4709, 0.2556, 0], ["S", "8k", 0.1937, 0.3072, 0.2269]], "relaxed_in": "r²SCAN", "starting_structure": "a calculated one from the Materials Project"}, "values": {"host_band_gap_eV": 1.25, "stable_charges": [0], "further_charges_may_be_stable": true, "transition_levels": [], "formation_energy_with_fermi_level_at_valence_band_top_eV": {"+2": 3.14, "+1": 2.85, "0": 2.84}, "formation_energy_with_fermi_level_in_mid_gap_eV": 2.84, "growth_for_these_energies": {"favours_the_defect": "most", "chemical_potentials_from_elements_at_0_K_eV": {"S": -1.02}, "in_equilibrium_with": ["elemental Pt"]}, "opposite_growth": {"chemical_potentials_from_elements_at_0_K_eV": {"S": -0.33}, "in_equilibrium_with": ["solid PtS₂ from the Materials Project"], "adds_to_formation_energy_eV": 0.69}}, "ground_state": {"method": "r²SCAN", "program": "our DFT code", "energy_above_hull_meV_per_atom": 36, "magnetic_order": "none"}, "notes_on_the_results": {"notes": ["Charges from +2 to 0 were calculated, in a supercell of 64 atoms whose images lie 11.3 Å apart. There, at one mean-value k-point, away from Γ, VASP relaxed six defect structures with PBEsol, and then, with r²SCAN, the best at each charge that the defect held. A relaxation stops, often at its first step in the second functional, once it is predicted to gain under 4 meV more in the first or 8 meV in the second, and that gain is counted. One that runs out of steps may have up to 50 meV left. The size correction (after Kumagai and Oba) uses a static permittivity of 15.3 to 15.9 by axis, from our DFT code's perturbation theory with r²SCAN. That functional gives this crystal a direct gap of only 0.54 eV, so the permittivity is a rough one, from a coarse k-mesh that avoids the points of high symmetry.", "Aligned by the mean electrostatic potential, HSE06's valence-band top lies 0.56 eV below r²SCAN's, and its conduction-band bottom 0.30 eV above r²SCAN's, whose gap is 0.39 eV with the supercell's settings. These values leave out spin–orbit coupling, which narrows the ground state's gap by 0.07 eV. Unless it is said below, a deep level stays put while those edges move, so its depth changes by that edge's shift.", "The defect is neutral at every Fermi level, with no level in the gap. No positive state was found to be stable in the gap (though the crossing (+1/0) lies only 0.01 eV inside the valence band).", "At a charge of 0, its 4 nearest Pt (at first 2.32 to 2.36 Å away) move about 0.05 Å inwards.", "No run was made at a negative charge, since the search stops where PBEsol shows no level of the defect's own for more electrons, so such a state isn't ruled out.", "The charge +1 would be stable if its energy weren't taken to move with the valence-band top from r²SCAN to HSE06. In our runs HSE06 gave about two thirds of such defects a positive charge, so any level near that band may be wrong, and +1 may be stable.", "At a charge of +2 and +1, where it isn't stable, the last carriers may be the band's own, which only so small a cell holds near the defect.", "The remaining notes are on the crystal's structure and ground state.", "The crystal lies 36 meV per atom above another structure of this formula, a measured one (COD 1011334) in space group P4_2/mmc.", "In r²SCAN, a gap as narrow as this crystal's is often half the real one, or less."]}, "run_times": {"this_property": ["Our DFT code, r²SCAN single point (16 atoms, 36 k-points): 6 s on 4 vCPUs (AMD EPYC).", "Our DFT code, HSE06 single point with band energies (16 atoms, 54 k-points, bands at 5 k-points): 1.7 min on 16 vCPUs (AMD EPYC).", "Our DFT code, r²SCAN single point with band energies (16 atoms, 5×5×5 k-mesh, bands at 4 k-points): 14 s on 4 vCPUs (AMD EPYC).", "Our DFT code, r²SCAN DFPT permittivity and Born charges with their ground state (16 atoms, 32 k-points): 2.5 min on 16 vCPUs (AMD EPYC).", "Our DFT code, r²SCAN DFPT Γ-point phonons with their ground state (16 atoms, 32 k-points): 10 min on 16 vCPUs (AMD EPYC).", "pydefect, finite-size charge corrections, 5 runs: 2 to 3 s each on 4 vCPUs (AMD EPYC), summing to 12 s.", "Its runs, timed or not, include those on the perfect crystal, and any on an element, but not those behind its hull of competing phases."]}}